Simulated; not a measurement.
{"formula": "Ca3MgO4", "space_group": "Pmmm", "property": "core-level shift in X-ray photoemission", "of": {"line": "Ca 2p", "reference": "calcium, in space group 225"}, "method": {"name": "r²SCAN without spin–orbit coupling, with a core electron taken out of one atom in a supercell of 64 atoms, and the valence electrons relaxed (ΔSCF). Our own script subtracts the reference crystal's result", "program": "VASP 6.6.1, with our DFT code and pydefect 0.10.1 for a charged supercell's images", "known_error": "In our tests on 16 lines of oxides with a gap, 11 shifts were 0.4 to 1.5 eV above the measured ones, by 1.1 on average, and the others, which were Ti's and those of the narrow-gap Bi₂O₂Se, were up to 0.8 below them."}, "notes": ["The hole leaves the supercell charged. The screening part includes a correction of +0.64 eV for its periodic images, with the electrons' permittivity of 3.5 that our DFT code gives in r²SCAN.", "Counted from the valence band's top, as the known error's measurements of such crystals are too, a shift tells as much of that top as of the atom's charge. Counted from the Fermi level, as most spectra are, the line would lie higher by up to that top's real distance from the conduction band. The top is r²SCAN's, whose error differs between kinds of state, so a small shift between two crystals with unlike tops may be the functional's.", "The sites of Ca are numbered as the structure lists them, and a value without a site is the mean over its atoms.", "A positive shift is a higher binding energy than the reference's. The initial-state part is from the level's depth in the ground state, and the screening part is positive where the hole is screened less well than in the reference. Satellites, vibrations and surfaces are left out.", "The level's depth is from the crystal's own cell, and the screening part from two runs of the supercell with the same settings, with the hole and without. There the hole's atom is a species of its own, and the others may have softer PAW files.", "The reference was calculated at its measured structure.", "The remaining notes are on the crystal's structure and ground state.", "The gap in r²SCAN is typically 20 to 30% too narrow, by our tests."], "structure": {"cell": {"a": 3.284, "b": 4.7, "c": 6.607}, "sites": [["Ca", "1a", 0, 0, 0], ["Ca", "2t", 0.5, 0.5, 0.2577], ["Mg", "1c", 0, 0, 0.5], ["O", "1e", 0, 0.5, 0], ["O", "1g", 0, 0.5, 0.5], ["O", "2s", 0.5, 0, 0.2707]], "relaxed_in": "r²SCAN", "starting_structure": "a calculated one from the Open Quantum Materials Database"}, "values": {"binding_energy_from_the_valence_band_top_eV": 343.33, "binding_energy_shift_eV": -2.87, "initial_state_part_eV": -5.42, "screening_part_eV": 2.55, "binding_energy_from_the_valence_band_top_by_site_eV": {"Ca1": 343.85, "Ca2": 343.07}, "binding_energy_shift_by_site_eV": {"Ca1": -2.35, "Ca2": -3.13}, "initial_state_part_by_site_eV": {"Ca1": -4.83, "Ca2": -5.71}, "screening_part_by_site_eV": {"Ca1": 2.48, "Ca2": 2.58}, "counted_from": "the valence band's top", "reference_counted_from": "the Fermi level"}, "ground_state": {"method": "r²SCAN", "program": "our DFT code", "energy_above_hull_meV_per_atom": 85, "magnetic_order": "none"}, "run_times": {"this_property": ["Our DFT code, r²SCAN DFPT permittivity and Born charges with their ground state (8 atoms, 96 k-points, further k-points of its own for the field's response): 15 s on 4 vCPUs (AMD EPYC).", "pydefect, image-charge correction: 3 s on 4 vCPUs (AMD EPYC).", "Its runs, timed or not, include those on its reference."]}}